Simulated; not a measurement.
{"material": "AlN/Al₀.₅Ga₀.₅N on Al₀.₈₁₂₅Ga₀.₁₈₇₅N(0001)", "family": "junctions of wurtzite nitrides and oxides", "design": {"substrate": "Al0.8125Ga0.1875N", "face": "0001", "first": "AlN", "second": "Al0.5Ga0.5N"}, "junction": "AlN/Al₀.₅Ga₀.₅N on Al₀.₈₁₂₅Ga₀.₁₈₇₅N(0001)", "substrate": "Al0.8125Ga0.1875N", "face": "0001", "method": "VASP. Each layer is strained to the substrate's lattice and relaxed in r²SCAN+rVV10. Its band edges are HSE06's, plus the shift that spin–orbit coupling gives the valence edge in r²SCAN. A superlattice of the two, relaxed in r²SCAN, lines them up. An alloy's conduction edge is the centre of its lowest unfolded valley.", "check_against_measurements": {"summary": "Against ten measured wurtzite junctions, all with GaN or ZnO as one side, changes in the barrier for holes were worse than predicting none. That comes from ScAlN on GaN, which missed a second-hand value (Jin et al., 2020, as quoted by Lonergan et al., 2026) by 0.79 eV. Our DFT code gives the same barrier within 0.01, and the cause is unchecked. Scandium was left out of these rules after that was seen. The other nine missed by 0.07 on average, where their measured barriers average only 0.11 and none is over 0.25, so they miss the bar too. Of four barriers for electrons, two came out at about half the measured value, and one at over twice it. Larger barriers are unchecked, and the gaps weren't scored.", "properties": {"barrier for electrons": {"bar": "missed, with only four measured junctions against the six needed, which were 0.18 eV off on barriers that average 0.33", "least_change_taken_as_resolved": "0.35 eV"}, "barrier for holes": {"bar": "missed, with an error in a change of 0.25 eV, or 0.09 without one junction with scandium, where predicting no change has 0.17 and the bar is half of that", "least_change_taken_as_resolved": "0.35 eV"}}, "failed": {"barrier for holes, counting one junction with scandium, which was then left out of the family": "an error in a change of 0.25 eV, against a bar of 0.09 and 0.17 for predicting no change"}}, "limits": "The atoms are at rest and the interfaces abrupt. Each layer is taken as coherent and uniform, whether or not it could be grown so. This method's gaps are mostly too small, by up to about 0.3 eV in cubic III–V compounds, 0.5 in cubic II–VI ones and 0.9 in ZnO, so it can close a narrow gap that is really open. On this polar face the layers' polarisation gives them fields. The barriers are the steps at the interfaces, without those. An alloy's small cell can split its top valence bands without any strain, which lifts its valence edge. The small cell also mixes the valleys, so the conduction edge can lie 0.3 eV above the cell's lowest level, and is then uncertain by about 0.1. The line-up is the mean over two cuts of the alloy's cell, of which the first is shown.", "definition": "A barrier is the step in energy that a carrier meets in passing from the first layer into the second, as the mean of the superlattice's two interfaces. For electrons it is the second layer's conduction edge less the first's, and for holes the first layer's valence edge less the second's.", "barriers_eV": {"HSE06": {"electrons": -0.812, "holes": -0.374}, "HSE06 with spin–orbit coupling": {"electrons": -0.812, "holes": -0.375}}, "alignment_as_calculated": "of type I, with both carriers in the second layer", "fields_along_0001_in_the_superlattices_layers_MV_per_cm": [3.3, -3.4], "first_layer": {"material": "AlN", "cell": "four atoms", "unstrained_a_by_Vegards_law_A": 3.102, "mean_strain_in_plane_percent": 0.48, "strain_along_growth_axis_percent": -0.28, "mean_tensile_stress_in_plane_GPa": 2.3, "mean_bond_lengths_A": {"Al–N": 1.893}, "band_gap_eV": {"HSE06": 5.531, "HSE06 with spin–orbit coupling": 5.531}, "HSE06_valleys_above_conduction_edge_eV": {"Γ": [-0.0], "U": [0.74, 0.74, 0.74], "K": [0.81], "M": [1.56, 1.56, 1.56]}, "r2SCAN_splitting_of_top_two_valence_bands_eV": 0.286, "structure_before_relaxing": {"cell_A": [[3.117, 0.0, 0.0], [-1.558, 2.699, 0.0], [0.0, 0.0, 4.956]], "symbols": ["Al", "N", "Al", "N"], "positions_A": [[-0.0, 1.8, 1.239], [-0.0, 1.8, 3.097], [1.558, 0.9, 3.717], [1.558, 0.9, 0.619]]}, "structure_after_relaxing": {"cell_A": [[3.117, 0.0, 0.0], [-1.558, 2.699, 0.0], [0.0, 0.0, 4.956]], "symbols": ["Al", "N", "Al", "N"], "positions_A": [[0.0, 1.8, 1.219], [-0.0, 1.8, 3.118], [1.558, 0.9, 3.697], [1.558, 0.9, 0.639]]}}, "second_layer": {"material": "Al0.5Ga0.5N", "cell": "one special quasirandom structure of 32 atoms", "unstrained_a_by_Vegards_law_A": 3.142, "mean_strain_in_plane_percent": -0.8, "strain_along_growth_axis_percent": 0.55, "mean_tensile_stress_in_plane_GPa": -3.6, "mean_bond_lengths_A": {"Al–N": 1.886, "Ga–N": 1.936}, "band_gap_eV": {"HSE06": 4.346, "HSE06 with spin–orbit coupling": 4.345}, "HSE06_valleys_above_conduction_edge_eV": {"Γ": [0.0], "U": [1.39, 1.41, 1.4], "K": [1.82], "M": [2.31, 2.34, 2.35]}, "r2SCAN_splitting_of_top_two_valence_bands_by_strain_and_the_cells_low_symmetry_eV": 0.025, "structure_before_relaxing": {"cell_A": [[6.234, 0.0, 0.0], [-3.117, 5.399, 0.0], [0.0, 0.0, 10.201]], "symbols": ["Al", "N", "Al", "N", "Ga", "N", "Ga", "N", "Al", "N", "Al", "N", "Ga", "N", "Ga", "N", "Al", "N", "Ga", "N", "Al", "N", "Ga", "N", "Ga", "N", "Al", "N", "Ga", "N", "Al", "N"], "positions_A": [[-0.0, 1.8, 1.275], [-0.0, 1.8, 3.188], [1.558, 0.9, 3.825], [1.558, 0.9, 0.638], [-0.0, 1.8, 6.375], [-0.0, 1.8, 8.288], [1.558, 0.9, 8.926], [1.558, 0.9, 5.738], [-1.558, 4.499, 1.275], [-1.558, 4.499, 3.188], [-0.0, 3.599, 3.825], [-0.0, 3.599, 0.638], [-1.558, 4.499, 6.375], [-1.558, 4.499, 8.288], [-0.0, 3.599, 8.926], [-0.0, 3.599, 5.738], [3.117, 1.8, 1.275], [3.117, 1.8, 3.188], [4.676, 0.9, 3.825], [4.676, 0.9, 0.638], [3.117, 1.8, 6.375], [3.117, 1.8, 8.288], [4.676, 0.9, 8.926], [4.676, 0.9, 5.738], [1.558, 4.499, 1.275], [1.558, 4.499, 3.188], [3.117, 3.599, 3.825], [3.117, 3.599, 0.638], [1.558, 4.499, 6.375], [1.558, 4.499, 8.288], [3.117, 3.599, 8.926], [3.117, 3.599, 5.738]]}, "structure_after_relaxing": {"cell_A": [[6.234, 0.0, 0.0], [-3.117, 5.399, 0.0], [0.0, 0.0, 10.207]], "symbols": ["Al", "N", "Al", "N", "Ga", "N", "Ga", "N", "Al", "N", "Al", "N", "Ga", "N", "Ga", "N", "Al", "N", "Ga", "N", "Al", "N", "Ga", "N", "Ga", "N", "Al", "N", "Ga", "N", "Al", "N"], "positions_A": [[0.003, 1.798, 1.292], [0.033, 1.816, 3.181], [1.562, 0.9, 3.795], [1.56, 0.898, 0.708], [0.01, 1.801, 6.358], [0.005, 1.8, 8.297], [1.566, 0.902, 8.955], [1.597, 0.918, 5.692], [-1.566, 4.496, 1.289], [-1.564, 4.498, 3.192], [-0.007, 3.598, 3.796], [-0.036, 3.58, 0.696], [-1.561, 4.5, 6.358], [-1.593, 4.484, 8.309], [-0.006, 3.601, 8.956], [-0.002, 3.601, 5.681], [3.114, 1.807, 1.281], [3.082, 1.824, 3.166], [4.67, 0.908, 3.818], [4.674, 0.94, 0.688], [3.109, 1.805, 6.362], [3.11, 1.841, 8.26], [4.666, 0.907, 8.939], [4.64, 0.919, 5.764], [1.569, 4.493, 1.285], [1.563, 4.461, 3.23], [3.123, 3.594, 3.811], [3.156, 3.576, 0.625], [1.562, 4.488, 6.368], [1.591, 4.478, 8.325], [3.12, 3.592, 8.936], [3.12, 3.557, 5.698]]}}, "superlattice_before_relaxing": {"cell_A": [[6.234, 0.0, 0.0], [-3.117, 5.399, 0.0], [0.0, 0.0, 30.18]], "symbols": ["Al", "N", "Al", "N", "Al", "N", "Al", "N", "Al", "N", "Al", "N", "Al", "N", "Al", "N", "Al", "N", "Al", "N", "Al", "N", "Al", "N", "Al", "N", "Al", "N", "Al", "N", "Al", "N", "Al", "N", "Al", "N", "Al", "N", "Al", "N", "Al", "N", "Al", "N", "Al", "N", "Al", "N", "Al", "N", "Al", "N", "Ga", "N", "Ga", "N", "Al", "N", "Al", "N", "Ga", "N", "Ga", "N", "Al", "N", "Ga", "N", "Al", "N", "Ga", "N", "Ga", "N", "Al", "N", "Ga", "N", "Al", "N", "Al", "N", "Al", "N", "Al", "N", "Al", "N", "Al", "N", "Ga", "N", "Ga", "N", "Al", "N"], "positions_A": [[0.0, 1.8, 1.219], [0.0, 1.8, 3.118], [1.558, 0.9, 3.697], [1.558, 0.9, 0.639], [0.0, 1.8, 6.176], [0.0, 1.8, 8.074], [1.558, 0.9, 8.654], [1.558, 0.9, 5.596], [0.0, 1.8, 11.132], [0.0, 1.8, 13.03], [1.558, 0.9, 13.61], [1.558, 0.9, 10.552], [-1.558, 4.499, 1.219], [-1.558, 4.499, 3.118], [-0.0, 3.599, 3.697], [-0.0, 3.599, 0.639], [-1.558, 4.499, 6.176], [-1.558, 4.499, 8.074], [-0.0, 3.599, 8.654], [-0.0, 3.599, 5.596], [-1.558, 4.499, 11.132], [-1.558, 4.499, 13.03], [-0.0, 3.599, 13.61], [-0.0, 3.599, 10.552], [3.117, 1.8, 1.219], [3.117, 1.8, 3.118], [4.676, 0.9, 3.697], [4.676, 0.9, 0.639], [3.117, 1.8, 6.176], [3.117, 1.8, 8.074], [4.676, 0.9, 8.654], [4.676, 0.9, 5.596], [3.117, 1.8, 11.132], [3.117, 1.8, 13.03], [4.676, 0.9, 13.61], [4.676, 0.9, 10.552], [1.558, 4.499, 1.219], [1.558, 4.499, 3.118], [3.117, 3.599, 3.697], [3.117, 3.599, 0.639], [1.558, 4.499, 6.176], [1.558, 4.499, 8.074], [3.117, 3.599, 8.654], [3.117, 3.599, 5.596], [1.558, 4.499, 11.132], [1.558, 4.499, 13.03], [3.117, 3.599, 13.61], [3.117, 3.599, 10.552], [0.003, 1.798, 16.161], [0.033, 1.816, 18.05], [1.562, 0.9, 18.664], [1.56, 0.898, 15.577], [0.01, 1.801, 21.227], [0.005, 1.8, 23.166], [1.566, 0.902, 23.824], [1.597, 0.918, 20.561], [-1.566, 4.496, 16.158], [-1.564, 4.498, 18.06], [-0.007, 3.598, 18.665], [-0.036, 3.58, 15.565], [-1.561, 4.5, 21.227], [-1.593, 4.484, 23.178], [-0.006, 3.601, 23.825], [-0.002, 3.601, 20.55], [3.114, 1.807, 16.15], [3.082, 1.824, 18.035], [4.67, 0.908, 18.687], [4.674, 0.94, 15.557], [3.109, 1.805, 21.231], [3.11, 1.841, 23.129], [4.666, 0.907, 23.808], [4.64, 0.919, 20.633], [1.569, 4.493, 16.154], [1.563, 4.461, 18.099], [3.123, 3.594, 18.68], [3.156, 3.576, 15.494], [1.562, 4.488, 21.237], [1.591, 4.478, 23.194], [3.12, 3.592, 23.805], [3.12, 3.557, 20.567], [0.003, 1.798, 26.368], [0.033, 1.816, 28.258], [1.562, 0.9, 28.871], [1.56, 0.898, 25.784], [-1.566, 4.496, 26.366], [-1.564, 4.498, 28.268], [-0.007, 3.598, 28.872], [-0.036, 3.58, 25.772], [3.114, 1.807, 26.357], [3.082, 1.824, 28.243], [4.67, 0.908, 28.895], [4.674, 0.94, 25.765], [1.569, 4.493, 26.361], [1.563, 4.461, 28.306], [3.123, 3.594, 28.887], [3.156, 3.576, 25.701]]}, "superlattice_after_relaxing": {"cell_A": [[6.234, 0.0, 0.0], [-3.117, 5.399, 0.0], [0.0, 0.0, 30.18]], "symbols": ["Al", "N", "Al", "N", "Al", "N", "Al", "N", "Al", "N", "Al", "N", "Al", "N", "Al", "N", "Al", "N", "Al", "N", "Al", "N", "Al", "N", "Al", "N", "Al", "N", "Al", "N", "Al", "N", "Al", "N", "Al", "N", "Al", "N", "Al", "N", "Al", "N", "Al", "N", "Al", "N", "Al", "N", "Al", "N", "Al", "N", "Ga", "N", "Ga", "N", "Al", "N", "Al", "N", "Ga", "N", "Ga", "N", "Al", "N", "Ga", "N", "Al", "N", "Ga", "N", "Ga", "N", "Al", "N", "Ga", "N", "Al", "N", "Al", "N", "Al", "N", "Al", "N", "Al", "N", "Al", "N", "Ga", "N", "Ga", "N", "Al", "N"], "positions_A": [[0.007, 1.803, 1.211], [0.004, 1.801, 3.106], [1.558, 0.899, 3.698], [1.559, 0.9, 0.6], [-0.001, 1.799, 6.18], [-0.001, 1.8, 8.076], [1.558, 0.9, 8.664], [1.558, 0.899, 5.593], [0.001, 1.799, 11.15], [0.001, 1.798, 13.046], [1.558, 0.898, 13.641], [1.558, 0.9, 10.559], [-1.558, 4.5, 1.201], [-1.558, 4.5, 3.101], [-0.0, 3.6, 3.696], [-0.003, 3.598, 0.606], [-1.559, 4.499, 6.182], [-1.559, 4.498, 8.077], [-0.0, 3.599, 8.666], [-0.001, 3.6, 5.591], [-1.559, 4.5, 11.148], [-1.558, 4.501, 13.042], [-0.005, 3.598, 13.635], [0.0, 3.599, 10.562], [3.11, 1.802, 1.214], [3.113, 1.801, 3.108], [4.676, 0.899, 3.69], [4.675, 0.902, 0.667], [3.117, 1.799, 6.18], [3.117, 1.8, 8.076], [4.675, 0.9, 8.667], [4.675, 0.9, 5.588], [3.115, 1.799, 11.151], [3.115, 1.798, 13.046], [4.675, 0.903, 13.637], [4.675, 0.899, 10.563], [1.558, 4.492, 1.207], [1.558, 4.495, 3.104], [3.117, 3.6, 3.696], [3.12, 3.597, 0.611], [1.558, 4.499, 6.18], [1.558, 4.499, 8.076], [3.116, 3.599, 8.667], [3.117, 3.6, 5.591], [1.558, 4.499, 11.155], [1.557, 4.499, 13.054], [3.121, 3.599, 13.633], [3.116, 3.599, 10.563], [0.003, 1.8, 16.139], [0.034, 1.818, 18.04], [1.563, 0.901, 18.651], [1.557, 0.897, 15.543], [0.01, 1.8, 21.219], [0.005, 1.8, 23.169], [1.567, 0.901, 23.817], [1.597, 0.918, 20.558], [-1.56, 4.5, 16.146], [-1.56, 4.5, 18.056], [-0.007, 3.597, 18.656], [-0.037, 3.58, 15.527], [-1.562, 4.5, 21.217], [-1.594, 4.483, 23.18], [-0.005, 3.602, 23.817], [-0.002, 3.6, 20.549], [3.113, 1.801, 16.133], [3.082, 1.82, 18.027], [4.671, 0.909, 18.673], [4.676, 0.939, 15.532], [3.11, 1.805, 21.221], [3.111, 1.841, 23.129], [4.667, 0.907, 23.805], [4.641, 0.919, 20.63], [1.559, 4.496, 16.146], [1.56, 4.462, 18.098], [3.124, 3.593, 18.662], [3.153, 3.581, 15.523], [1.564, 4.489, 21.227], [1.593, 4.478, 23.197], [3.121, 3.591, 23.804], [3.12, 3.557, 20.56], [0.005, 1.8, 26.366], [0.035, 1.82, 28.263], [1.559, 0.899, 28.875], [1.562, 0.898, 25.791], [-1.564, 4.496, 26.366], [-1.562, 4.497, 28.278], [-0.007, 3.597, 28.884], [-0.036, 3.58, 25.776], [3.115, 1.806, 26.362], [3.082, 1.825, 28.259], [4.675, 0.908, 28.894], [4.675, 0.94, 25.775], [1.568, 4.492, 26.363], [1.562, 4.459, 28.317], [3.124, 3.597, 28.894], [3.157, 3.575, 25.71]]}, "run_times": ["r²SCAN+rVV10 relaxation of a strained layer in VASP, 2 runs (4 to 32 atoms): 79 to 1,256 s each on 16 vCPUs (AMD EPYC).", "r²SCAN and HSE06 levels of a strained layer in VASP, 2 runs (4 to 32 atoms): 89 to 1,346 s each on 16 vCPUs (AMD EPYC, Intel Xeon).", "r²SCAN levels of a strained layer, without and with spin–orbit coupling, in VASP, 2 runs (4 to 32 atoms): 29 to 1,092 s each on 16 vCPUs (AMD EPYC).", "r²SCAN relaxation of the superlattice in VASP, 2 runs (96 atoms): 601 to 770 s each on 60 vCPUs (AMD EPYC, Intel Xeon)."]}